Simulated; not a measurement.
{"formula": "Sn6TeSe3S2", "space_group": "C2/m", "property": "optical response and colour of a metal", "method": {"name": "r²SCAN+rVV10", "program": "dft", "known_error": "In our tests on 21 metals, its reflectance near 633 nm missed the measured one by 4 percentage points in the median, but by 19 to 28 in copper, TiN and AuAl₂, and in an earlier test by 38 in VN."}, "notes": ["The spectrum is that of independent particles, without local fields or spin–orbit coupling. The free electrons' damping isn't calculated, but taken as 0.1 eV. The transitions between bands are smeared by 0.1 eV, and their lifetimes, which would smooth peaks and dips, are left out.", "A reflectance is a flat surface's at normal incidence, and the colour is that of its mirror reflection in daylight. They and ε are means over polarisations. The film is free-standing and has that mean ε, and the sunlight is AM1.5G. The sphere is far smaller than the wavelength, and a value for a range is a mean over photon energy."], "caution": "Some of these results are doubtful; see the notes after them.", "values": {"unscreened_plasma_energy_of_free_electrons_eV": null, "polarisation_of_plasmon_and_onset": "none, as they are those of the mean ε", "lowest_plasmon_eV": null, "interband_onset_eV": null, "reflectance_percent": {"450 nm": 52, "550 nm": 53, "633 nm": 52, "650 nm": 52}, "permittivity_at_633_nm": {"ε1": 16, "ε2": 24}, "interband_ε2": {"0.5 eV": 6.4, "0.75 eV": 9.3, "1 eV": 13, "1.25 eV": 15, "1.5 eV": 21, "2 eV": 25, "3 eV": 20, "5 eV": 7.3}, "colour_CIELAB": {"L*": 78, "a*": -1, "b*": 0, "C*": 1}, "sunlight_absorbed_by_an_opaque_piece_percent": 49, "daylight_through_a_10_nm_film_percent": 17, "width_of_hyperbolic_range_eV": 0.0, "absorption_of_a_small_sphere_in_water_um2_per_um3": {"400 to 700 nm": 10, "700 to 1350 nm": 2.5}, "mean_interband_ε2_from_800_to_2500_nm": 13}, "structure": {"cell": {"a": 17.754, "b": 4.16, "c": 8.894, "beta": 96.7}, "sites": [["Sn", "4i", 0.177, 0, 0.5768], ["Sn", "4i", 0.1784, 0, 0.0813], ["Sn", "4i", 0.4934, 0, 0.7347], ["Te", "2a", 0, 0, 0], ["Se", "2c", 0, 0, 0.5], ["Se", "4i", 0.3427, 0, 0.229], ["S", "4i", 0.3319, 0, 0.7349]], "relaxed_in": "r²SCAN+rVV10", "starting_structure": "a calculated one from the Alexandria database"}, "ground_state": {"method": "r²SCAN+rVV10", "program": "dft", "energy_above_hull_meV_per_atom": 65, "magnetic_order": "none"}, "notes_on_the_results": {"notes": ["In this method it is a semimetal, whose few free carriers depend on how the Fermi level is smeared. Their plasma energy comes out about 1.1 eV (1.2 at 48° from a, 1.2 along b and 0.9 at 41° from c), which is too rough to count as a value, and the plasmon gets none either.", "Up to 8 eV, the mean ε₂ of the transitions between bands has a local peak of 25 at 2.2 eV. It is already over 1 at 0.3 eV, the lowest energy that is looked at, so no onset is given.", "The absorption of a small sphere of it in water has no strong, clear peak between 0.5 and 5 eV, but rises to 75 μm² per μm³ by 5 eV. The sphere's plasmon needs ε₁ near −3.5 and a small ε₂.", "From 2.74 eV to 3.22 eV, ε₁ is negative for one polarisation and positive for another. But to count as hyperbolic it has to be larger in size than ε₂ in both, and no such range is 0.05 eV wide. Within that stretch it comes nearest at 3.04 eV, where ε is −5.0 + 25i at 31° from a and 3.3 + 16i at 24° from c.", "The remaining notes are on the crystal's structure and ground state.", "The crystal's relaxation moved far from the starting structure."]}, "run_times": {"this_property": ["r²SCAN+rVV10 single point with independent-particle optics (12 atoms, 108 k-points, 90 empty bands): 27 min on 16 vCPUs (AMD EPYC)."]}}